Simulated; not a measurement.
{"formula": "Sc4Co2Au", "space_group": "R-3m", "property": "plasma frequency and Fermi velocity", "method": {"name": "r²SCAN", "program": "The DFT code and BoltzTraP2 26.3.1", "known_error": "In our tests on 28 metals, its plasma frequencies missed the measured ones by 13% in the median and were mostly too high, most of all in the magnets Fe and FeSn, at 1.7 and 2.6 times the measured."}, "notes": ["BoltzTraP2 interpolated the bands from 642 irreducible k-points. The sums over the Fermi surface are at 300 K, without spin–orbit coupling, averaged over magnetic domains. The plasma frequency is Drude's, unscreened. All electrons are taken to have one mean free path λ, which isn't calculated. Correlations that make electrons heavier are left out.", "These are the figures of the magnetic order that is given, and can change much with that order.", "The remaining notes are on the crystal's structure and ground state.", "r²SCAN puts the magnetic metals Cr, Fe and Co too low in energy beside many of their compounds, so one that has been made can seem unstable, most of all where that element is among its competing phases.", "r²SCAN can give a metal moments that are too large, or that the real one lacks, and can choose the wrong order."], "caution": "The crystal's structure or ground state is in some doubt; see the notes after the results.", "values": {"plasma_frequency_eV": 2.99, "rms_fermi_velocity_1e5_m_per_s": 3.55, "resistivity_times_mean_free_path_1e-16_ohm_m2": 20.4, "lowest_plasma_frequency_eV": 2.7, "highest_plasma_frequency_eV": 3.12, "resistivity_times_mean_free_path_along_best_axis_1e-16_ohm_m2": 18.5, "resistivity_times_mean_free_path_along_worst_axis_1e-16_ohm_m2": 25.3}, "structure": {"cell": {"a": 4.518, "c": 21.713}, "sites": [["Sc", "6c", 0, 0, 0.1315], ["Sc", "6c", 0, 0, 0.3838], ["Co", "6c", 0, 0, 0.2539], ["Au", "3a", 0, 0, 0]], "relaxed_in": "r²SCAN", "starting_structure": "a guess, made by putting other elements into a known structure and scaling its cell"}, "ground_state": {"method": "r²SCAN", "program": "dft", "energy_above_hull_meV_per_atom": 156, "magnetic_order": "antiferromagnetic"}, "notes_on_the_results": {"notes": ["The plasma frequency is 3.12 eV in the ab plane and 2.70 along c, with a root mean square of 2.99. On their own k-mesh, these sums have 0.50 states per eV and atom at the Fermi level.", "The resistivity times λ is 18.5 × 10⁻¹⁶ Ω m² in the ab plane and 25.3 along c, with a harmonic mean of 20.4.", "The remaining notes are on the crystal's structure and ground state.", "In its magnetic order, a distortion strains the crystal by up to 0.4% and shifts atoms by up to 0.02 Å, which is averaged out in the structure that is given."]}, "run_times": {"this_property": ["r²SCAN single point with band energies, 6 runs (14 atoms, 432 k-points, spin-polarised): from 51 s (bands at 86 k-points) to 2.0 min (bands at 320 k-points) on 16 vCPUs, summing to 7.8 min.", "BoltzTraP2, band interpolation and Boltzmann transport, 3 runs (14 atoms, 14 bands): from 3 s (86 irreducible k-points) to 5 s (642 irreducible k-points) on 4 vCPUs (Intel Xeon), summing to 12 s.", "Together these used 2.1 vCPU-hours."]}}